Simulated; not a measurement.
{"series": "Capture at the (0/-1) level of F_i in SiGe, ordered as zinc blende (the real alloy is random), alone and with a neighbouring defect", "what_changes": "the neighbour", "about": "These values are gathered from the members' own records, and the series may have further members that aren't given here. A pair of members is compared in the methods that have both. The methods disagree on it if two put it in opposite orders, each by more than any stated margin, and it's otherwise too close to tell if one is within that margin. Signs are counted likewise. A percentage is null where the mean size is within the margin. Agreement between methods doesn't show that they're right.", "quantities": [{"quantity": "the level above the valence band, in eV", "methods_and_checks": ["DFT, in supercells of 120 to 224 sites, with the screened hybrid HSE06, r²SCAN with 1/ε∞ of exact exchange (DD-r²SCAN), the middle-range hybrid HISS and plain r²SCAN. Each has its own band edges and its own curves, along the line between the two charges' minima. A small v is a vacancy. HSE06's levels passed their lab check, missing 55 measured ones, mostly in Si, Ge and GaN, by 0.13 eV on average (10% of the gap), while HISS's and r²SCAN's failed it. HSE06's differences within a host missed by 0.14 eV, nearly their own mean size, its only three in oxides were about 0.4 eV too shallow, and no gate oxide or silicon nitride was checked."], "members": [{"member": "v_Si–F_i", "note": "Its own record has further notes. The search for starts, in HSE06 or r²SCAN, met a state well under its own lowest v_Si–F_i(0), at this charge or another, in which the host had rearranged further or another defect had formed. That state wasn't taken as a start. The search for starts, in HSE06 or r²SCAN, met a state well under its own lowest v_Si–F_i(-1), at this charge or another, in which the host had rearranged further or another defect had formed. That state wasn't taken as a start.", "HSE06": 0.62, "DD-r²SCAN": 0.56, "r²SCAN": 0.41}, {"member": "F_i–O_i", "note": "0 is never the stable charge.", "HSE06": 0.21, "HISS": 0.4, "r²SCAN": 0.03}, {"member": "Sn_Ge–F_i", "note": "0 is never the stable charge.", "HSE06": 0.08, "DD-r²SCAN": 0.09, "HISS": 0.19}]}, {"quantity": "the mean of the two charges' relaxation energies, in eV", "methods_and_checks": ["DFT, in supercells of 120 to 224 sites, with the screened hybrid HSE06, r²SCAN with 1/ε∞ of exact exchange (DD-r²SCAN), the middle-range hybrid HISS and plain r²SCAN. Each has its own band edges and its own curves, along the line between the two charges' minima. A small v is a vacancy. These missed their lab check: 20 in HSE06, mostly in GaN, were too large by 0.17 eV on average (53% of their mean), as an offset and not a factor, though changes within a host were good to 28%."], "members": [{"member": "v_Si–F_i", "note": "Its own record has further notes. r²SCAN's rests on an extended curve.", "HSE06": 0.14, "r²SCAN": 0.09}, {"member": "F_i–O_i", "note": "0 is never the stable charge. HSE06's, DD-r²SCAN's, HISS's and r²SCAN's rest on an extended curve.", "DD-r²SCAN": 0.36, "HISS": 0.5, "r²SCAN": 0.25}, {"member": "Sn_Ge–F_i", "note": "0 is never the stable charge. HSE06's, DD-r²SCAN's and HISS's rest on an extended curve.", "HSE06": 0.14, "HISS": 0.19}]}, {"quantity": "the classical barrier to capturing an electron, in eV, where the level is in the gap and the curves give one under 2.5", "methods_and_checks": ["DFT, in supercells of 120 to 224 sites, with the screened hybrid HSE06, r²SCAN with 1/ε∞ of exact exchange (DD-r²SCAN), the middle-range hybrid HISS and plain r²SCAN. Each has its own band edges and its own curves, along the line between the two charges' minima. A small v is a vacancy. These missed their lab check: half of 16 in HSE06 were 0.12 to 2.3 eV where the measured activation energy is under 0.09, so a high one doesn't show that the real capture is slow."], "members": [{"member": "v_Si–F_i", "note": "Its own record has further notes. HSE06's, DD-r²SCAN's and r²SCAN's rest on an extended curve."}, {"member": "F_i–O_i", "note": "0 is never the stable charge. HSE06's, DD-r²SCAN's and r²SCAN's rest on an extended curve.", "HSE06": 0.09, "HISS": 0.09, "r²SCAN": 0.09}, {"member": "Sn_Ge–F_i", "note": "0 is never the stable charge."}]}, {"quantity": "the classical barrier to capturing a hole, in eV, where the level is in the gap and the curves give one under 2.5", "methods_and_checks": ["DFT, in supercells of 120 to 224 sites, with the screened hybrid HSE06, r²SCAN with 1/ε∞ of exact exchange (DD-r²SCAN), the middle-range hybrid HISS and plain r²SCAN. Each has its own band edges and its own curves, along the line between the two charges' minima. A small v is a vacancy. These missed their lab check: half of 16 in HSE06 were 0.12 to 2.3 eV where the measured activation energy is under 0.09, so a high one doesn't show that the real capture is slow."], "members": [{"member": "v_Si–F_i", "note": "Its own record has further notes. HSE06's, DD-r²SCAN's and r²SCAN's rest on an extended curve."}, {"member": "F_i–O_i", "note": "0 is never the stable charge. HSE06's, DD-r²SCAN's, HISS's and r²SCAN's rest on an extended curve.", "HSE06": 0.01, "DD-r²SCAN": 0.01, "HISS": 0.0, "r²SCAN": 0.03}, {"member": "Sn_Ge–F_i", "note": "0 is never the stable charge. HSE06's, DD-r²SCAN's and HISS's rest on an extended curve.", "HSE06": 0.01, "DD-r²SCAN": 0.0, "HISS": 0.0}]}]}